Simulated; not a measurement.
{"formula": "Cs2HgCl4", "space_group": "Pnma", "property": "the elastic constants, and the bulk, shear and Young's moduli", "method": {"name": "small strains, starting from the crystal as relaxed in vdW-DF2", "program": "VASP 6.6.1", "run_in": "vdW-DF2", "as_run": ["VASP strained the relaxed crystal, in vdW-DF2."], "in_general": "The cell is strained slightly along each independent direction, its atoms are relaxed, and the elastic constants are read from the stresses, in the ground state's own method and magnetic order. The moduli are Hill's means for a dense polycrystal at 0 K. They say how a perfect crystal gives at first, and nothing of when it yields or breaks. Our DFT code, VASP or ABINIT gives the forces and stresses, and our own scripts fit the constants to them. Outside our DFT code they also relax the atoms, and they correct VASP's stress for its cutoff."}, "notes": ["VASP strained the relaxed crystal, in vdW-DF2."], "caution": "Some of these results are doubtful; see the notes after them.", "structure": {"cell": {"a": 10.17, "b": 7.688, "c": 13.64}, "sites": [["Cs", "4c", 0.0206, 0.25, 0.1731], ["Cs", "4c", 0.3831, 0.25, 0.918], ["Hg", "4c", 0.2875, 0.25, 0.579], ["Cl", "4c", 0.0382, 0.25, 0.9053], ["Cl", "4c", 0.1819, 0.25, 0.4023], ["Cl", "8d", 0.1695, 0.5184, 0.6533]], "relaxed_in": "vdW-DF2", "starting_structure": "a calculated one from the Materials Project"}, "values": {"bulk_modulus_in_GPa": null, "shear_modulus_in_GPa": null, "Young's_modulus_in_GPa": null}, "notes_on_the_results": {"notes": ["Stiffness: a strain of about 1% moves atoms by up to 0.78 Å, and that cell ends about 3 meV per atom below the relaxed crystal. So the crystal is unstable, or only a small barrier keeps it from a lower structure, and there are no reliable elastic constants. Atoms of the site Cl3 move furthest, one of them roughly along [011], under the strain ε₁ = −1%, ε₄ = −1.5% (x along a and y in the plane of a and b).", "A linear fit to the stresses all the same gives, in GPa, C₁₁ = 21.0, C₁₂ = 7.1, C₁₃ = 12.0, C₂₂ = 19.0, C₂₃ = 7.8, C₃₃ = 13.6, C₄₄ = 2.6, C₅₅ = 4.0, C₆₆ = 1.5 (atoms relaxed under strains of about 1%, x along a and y in the plane of a and b). Hill's mean of those gives a bulk modulus of 11.7 GPa and a shear modulus of 3.0 GPa. These numbers may be far off, and don't count as results.", "That fit includes the lower structure's stress, so its numbers aren't this crystal's."]}, "run_times": {"this_calculation": ["The learned potential PET-OMat, finite-difference Hessian to precondition DFT's relaxation, 6 runs (28 atoms): 14 to 17 s each on 4 vCPUs (AMD EPYC), summing to 90 s.", "VASP, vdW-DF2 relaxation in a fixed cell for the elastic constants, 6 runs (28 atoms, 24 k-points): from 19 min (4 steps) to 81 min (17 steps) on 32 vCPUs, summing to 4.3 h.", "Together these used 139 vCPU-hours."]}}